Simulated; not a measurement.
{"property": "capture of carriers at a defect's level", "host": "monoclinic HfO₂", "formula": "HfO2", "space_group": "P2_1/c", "defect": "Ba on a site of Hf next to an interstitial H", "symbol": "Ba_Hf–H_i", "level": "(0/-1)", "series": ["Capture at the levels of Ba_Hf–H_i in monoclinic HfO₂", "Capture at the (0/-1) level of Ba_Hf in monoclinic HfO₂, alone and with a neighbouring defect", "Capture at the (0/-1) level of H_i in monoclinic HfO₂, alone and with a neighbouring defect"], "method": "Every value is calculated by DFT, and not measured, in our plane-wave PAW DFT code. Each is under its method's name: the screened hybrid HSE06; DD-r²SCAN, which is r²SCAN with a share of 1/ε∞ = 0.22 of unscreened exact exchange; the middle-range hybrid HISS; or plain r²SCAN, whose gap is too narrow. The cell has 144 sites, on r²SCAN's lattice, with one mean-value k-point and smooth cutoffs centred on 510 eV (HSE06 and HISS) and 540 eV (DD-r²SCAN and r²SCAN). Each charge's start came from a search of many sites, shapes and spins in r²SCAN and HSE06, on an earlier build, or from further HSE06 relaxations that bettered it. HSE06 relaxed those starts. To find two states that a downhill path joins, one charge's structure is then given the other charge and relaxed. Each method relaxed both states at those spins, and followed each along the line through the minima, with closed shells kept unpolarised. Lower electronic states were searched for at both minima's structures, and not at the other points. The points take a looser SCF tolerance than the default, which moved a test's energy by under 0.2 meV. Where the carrier leaves its orbital on the defect, the difference of the two curves is extended as a straight line. Levels have Kumagai and Oba's correction (Phys. Rev. B 89, 195205), and count from that method's own band edges. The ions beyond the cell are added, as a second vibration that a point charge displaces, to the relaxation energies, Huang–Rhys factors, light, barriers and cross-sections. Cross-sections follow Alkauskas, Yan and Van de Walle (Phys. Rev. B 90, 075202), on each method's anharmonic curves. All take HSE06's electron–phonon coupling with the bands within 26 meV of the edge, uncorrected for the cell's charge, and a point charge's Sommerfeld factor at HSE06's harmonic mean mass. That analysis is by our own code. There is no spin–orbit coupling, dispersion term, vibrational entropy or narrowing of the gap by vibrations.", "lab_check": {"result": "This kind missed most of the marks that were set before it was compared with measurements. Only its levels passed. The figures are HSE06's, mostly for Si, Ge and GaN, and no gate oxide or silicon nitride was checked.", "levels": "Passed in HSE06 and DD-r²SCAN, and missed in the other two. 55 of 57 were found, and missed by 0.13 eV on average (10% of the gap), and by up to 0.67. DD-r²SCAN's missed by 0.13, HISS's by 0.18 and r²SCAN's by 0.28. Differences within a host missed by 0.14 eV, which is 90% of their mean size, though those over 0.2 eV had the right sign in 93% of pairs. The only three in oxides (Ga₂O₃ and ZnO) were all about 0.4 eV too shallow (34 to 71% of their depth). HSE06's gaps of GaN and AlN are 8% too narrow, and the other hybrids' 5 to 16% too wide. Oxides' gaps may be further off.", "relaxation_energies": "Missed. 20 were too large by 0.17 eV on average (53% of the measured mean), as an offset and not a factor, and the other hybrids' were larger still. In GaN about 0.07 eV of that comes from how the measured ones are defined. Changes within a host were good to 28%, and those over 0.1 eV had the right sign in 96% of pairs. Ten phonon energies were 37% too low, largely as they leave out the ions beyond the cell.", "light": "Missed. All 16 energies were too low, by 0.45 eV on average (17%; DD-r²SCAN's missed by 12% and HISS's by 11%) and by up to 1.3 in ZnO, though changes over 0.2 eV within a host all had the right sign. Ten widths in GaN were within 11% on average, but their order was unreliable.", "cross_sections": "Missed badly. 30 of 44 got a value. The 16 that release under three times their relaxation energy were off by a median factor of 10, and by up to 10⁵. The other 14 were off by a median factor of about 6,000, and by up to 10¹⁰ or more, nearly all too low, as were all 7 at attractive centres.", "barriers": "Missed. The cross-sections' own had a value for only 11, which missed by 0.02 eV on average, or as much as their size. Of the 16 classical barriers on the curves, 8 were under 0.1 eV, and the rest were 0.12 to 2.3 eV. So a high barrier or a small cross-section here doesn't show that the real capture is slow."}, "known_error": "A random sample, of 69 levels of 25 defects, was repeated in HSE06 in a cell about twice as large, at one k-point. In gaps over 2 eV the levels moved by 0.3% of the gap on average, the relaxation energies by 1.5% of their mean and the barriers by 5% of theirs. In narrower gaps those were 1.3%, 7% and 27%, the last mostly in a few cases. Cross-sections typically moved under twofold, but at worst by over 10⁵ (in Ge). By the later, fuller set of those repeats, about one in nine distances between the minima, and one in seven Huang–Rhys factors, moved by 10% or more. Searching 26 crossings in all coordinates changed their barriers by about 20% of their mean, and lowered 5 by over 0.1 eV. In a small cell, VASP's HSE06 repeated 172 sums of the two relaxation energies to 0.3% of their mean in the wider gaps, and to 0.5% in the narrower. In one more it ended in another electronic state, and was 55% higher. A barrier that rests on an extended curve is rough. Searching 61 defects again, with three times the random moves, found a lower state at 7 of their 183 stable charges (4%).", "definitions": "Q is the mass-weighted distance along the straight line from the higher charge's minimum (x = 0) to the lower's (x = 1). A charge's relaxation energy is its energy at the other's structure above its own minimum. Its phonon energy is from the cell's curvature along Q about that minimum, and its Huang–Rhys factor counts the phonons in its relaxation. A barrier on the curves is the least classical energy at which the two states meet, with the carrier at its band's edge. Tunnelling or a crossing off the line can make a real activation energy far lower, and a repulsive centre's field adds to it. Marcus's is (released − λ)²/4λ, for the mean relaxation energy λ, where the two are within twofold. A capture is inverted if it releases more than the final charge's relaxation energy. Light's energies are vertical ones, between the level and that band's edge. They're given where they lie in the gap and both charges keep the carrier on the defect, and don't show that it glows. A width is at half height, for a Gaussian. It takes one vibration along the line for all those in the cell, and so is narrower than they would give wherever soft and stiff ones both take part. A cross-section is for direct capture by many phonons alone, into one final structure, and is the coefficient over √(3kT/m), with the density-of-states mass. It leaves out capture through excited or hydrogen-like states, other vibrations, Auger capture and light, so a real one can be far larger. The carrier is taken to be in its band, though many oxides trap holes by themselves. A host's atom between the sites, with an empty site beside it, has sometimes just swung aside by about 1 Å, with its bonds whole. A small v is a vacancy.", "notes_with_values_in_HSE06_unless_they_name_another_method": ["In this host HSE06 traps a hole with no defect, about 0.11 eV from its band's edge. So a defect binds one only by as much as its level is deeper than that.", "Some of these results are doubtful; see the notes after them."], "band_gap_eV": {"HSE06": 5.72, "DD-r²SCAN": 6.58, "HISS": 6.58, "r²SCAN": 4.59}, "level_above_valence_band_eV": {"HSE06": 1.37, "DD-r²SCAN": 1.84, "HISS": 1.83, "r²SCAN": 0.72}, "distance_between_the_minima_u½Å": {"HSE06": 5.01, "DD-r²SCAN": 5.23, "HISS": 5.07, "r²SCAN": 5.0}, "longest_move_of_an_atom_Å": {"HSE06": 0.3, "DD-r²SCAN": 0.33, "HISS": 0.31, "r²SCAN": 0.3}, "part_of_each_relaxation_energy_from_ions_beyond_the_cell_eV": 0.28, "states": [{"charge": 0, "net_spin_μB": 1, "structure_in_HSE06": "One Ba lies 0.42 Å from a 7-fold site of Hf, with 8 O at 2.37 to 3.24 Å and 1 H at 2.94 Å. One H lies between the sites, with 1 O at 0.96 Å. Those two atoms are 2.94 Å apart. Of the host's other atoms, these have drawn together: Hf–O from 3.57 to 2.88 Å.", "relaxation_is_a_rough_one_from_an_extended_curve_in": "r²SCAN", "relaxation_energy_eV": {"HSE06": 1.2, "DD-r²SCAN": 1.31, "HISS": 1.39, "r²SCAN": 0.9}, "phonon_energy_meV": {"HSE06": 19, "DD-r²SCAN": 20, "HISS": 21, "r²SCAN": 17}, "Huang_Rhys_factor": {"HSE06": 51.0, "DD-r²SCAN": 56.0, "HISS": 57.0, "r²SCAN": 40.0}}, {"charge": -1, "net_spin_μB": 0, "structure_in_HSE06": "One Ba lies on a 7-fold site of Hf, with 7 O at 2.33 to 2.60 Å and 1 H at 2.93 Å. One H lies between the sites, with 1 O at 0.97 Å. Those two atoms are 2.93 Å apart.", "relaxation_energy_eV": {"HSE06": 1.64, "DD-r²SCAN": 1.71, "HISS": 1.79, "r²SCAN": 1.45}, "phonon_energy_meV": {"HSE06": 22, "DD-r²SCAN": 21, "HISS": 22, "r²SCAN": 21}, "Huang_Rhys_factor": {"HSE06": 66.0, "DD-r²SCAN": 70.0, "HISS": 71.0, "r²SCAN": 60.0}}], "electron_capture": {"reaction": "Ba_Hf–H_i(0) + e⁻ → Ba_Hf–H_i(-1)", "centre": "neutral", "energy_released_eV": {"HSE06": 4.35, "DD-r²SCAN": 4.74, "HISS": 4.74, "r²SCAN": 3.87}, "Marcus's_barrier_eV": {"HSE06": 1.52, "DD-r²SCAN": 1.72, "HISS": 1.56, "r²SCAN": 1.53}, "emitted_light_eV": {"HSE06": 2.72, "DD-r²SCAN": 3.03, "HISS": 2.95, "r²SCAN": 2.41}, "its_width_at_0_K_eV": {"HSE06": 0.55, "DD-r²SCAN": 0.55, "HISS": 0.58, "r²SCAN": 0.52}, "absorbed_light_that_frees_the_carrier_eV": {"HSE06": 5.55, "DD-r²SCAN": 6.05, "HISS": 6.13}, "direct_multiphonon_cross_section_at_300_K_cm²": {"HSE06": "under 1e-24", "DD-r²SCAN": "under 1e-24", "HISS": "under 1e-24", "r²SCAN": "under 1e-24"}, "in_HSE06": {"coupling_eV_per_u½Å": 0.013, "coupling_taken_at": "Ba_Hf–H_i(-1)", "Sommerfeld_factor_at_300_K": 1.0}}, "hole_capture": {"reaction": "Ba_Hf–H_i(-1) + h⁺ → Ba_Hf–H_i(0)", "centre": "attractive", "energy_released_eV": {"HSE06": 1.37, "DD-r²SCAN": 1.84, "HISS": 1.83, "r²SCAN": 0.72}, "barrier_rests_on_an_extended_curve_in": "HSE06, DD-r²SCAN, HISS and r²SCAN", "barrier_on_the_curves_eV": {"HSE06": 0.01, "DD-r²SCAN": 0.09, "HISS": 0.06, "r²SCAN": 0.01}, "Marcus's_barrier_eV": {"HSE06": 0.0, "DD-r²SCAN": 0.02, "HISS": 0.01, "r²SCAN": 0.04}, "emitted_light_eV": {"HSE06": 0.17, "DD-r²SCAN": 0.53, "HISS": 0.44}, "absorbed_light_that_frees_the_carrier_eV": {"HSE06": 3.0, "DD-r²SCAN": 3.55, "HISS": 3.62, "r²SCAN": 2.17}, "doubts_on_the_cross_section": "A value over 1.4e-14 cm² passes what s-wave scattering allows at 300 K, so it only shows that the capture is very fast.", "direct_multiphonon_cross_section_at_300_K_cm²": {"HSE06": 3e-14, "DD-r²SCAN": 4.1e-15, "HISS": 8.4e-15, "r²SCAN": 2.6e-14}, "its_range_among_the_hybrids_in_decades": 0.9, "in_HSE06": {"coupling_eV_per_u½Å": 0.0048, "coupling_taken_at": "Ba_Hf–H_i(0)", "Sommerfeld_factor_at_300_K": 15.0, "coefficient_at_300_K_cm³_per_s": 2e-07, "cross_section_cm²": {"150 K": 5.9e-14, "450 K": 1.9e-14}, "its_activation_energy_near_300_K_eV": -0.03}}, "agreement_between_methods": {"the_level_lies": {"in the gap's lower half": "HSE06, DD-r²SCAN, HISS and r²SCAN"}, "the_lower_barrier_on_the_curves_is": {"the hole's": "HSE06, DD-r²SCAN, HISS and r²SCAN"}, "the_electron's_capture_is": {"inverted": "HSE06, DD-r²SCAN, HISS and r²SCAN"}, "the_hole's_capture_is": {"inverted": "HSE06, DD-r²SCAN and HISS", "not inverted": "r²SCAN"}, "range_of_λ_among_the_hybrids_as_percent_of_its_mean": 11}, "atoms_in_HSE06": {"orbital_that_takes_the_carrier": "By Löwdin's projections at x = 0.5 and one k-point, which can make like atoms differ, it has 40% on O6 (mostly p) and 39% on O13 (mostly p), and 7% on the half of the atoms that is furthest from the defect.", "bonds_and_near_distances_that_change_most_Å_from_0_to_-1": ["O13–Hf3 2.733 → 2.421", "O6–O13 2.04 → 2.34", "O11–Ba1 3.238 → 3.480", "O14–Hf3 2.073 → 2.204", "Hf4–O6 2.877 → 3.002", "O12–Ba1 3.440 → 3.550", "Hf5–O13 2.121 → 2.025"], "columns": "atom | place at x = 0, in Å from the defect's middle | move to x = 1, in Å | moments at x = 0 and 1, in μB | Bader charges likewise", "nearest_atoms": ["Ba1 | 0.22 -1.46 0.00 | 0.19 0.07 -0.03 | 0.04 0.00 | 1.58 1.55", "H1 | -0.22 1.46 0.00 | -0.02 0.01 0.02 | 0.00 0.00 | 0.60 0.60", "O1 | -0.64 0.75 0.51 | 0.00 0.00 0.01 | 0.00 0.00 | -1.33 -1.33", "O2 | -1.26 2.99 -0.38 | -0.01 0.00 0.01 | 0.00 0.00 | -1.37 -1.38", "O3 | 1.13 2.58 1.32 | 0.00 0.01 0.00 | 0.00 0.00 | -1.41 -1.42", "Hf1 | -2.57 1.53 0.32 | -0.01 -0.02 0.01 | 0.00 0.00 | 2.75 2.75", "O4 | 1.37 -2.85 1.54 | 0.01 -0.02 0.02 | 0.00 0.00 | -1.38 -1.39", "O5 | 1.51 2.48 -1.29 | 0.00 0.01 0.00 | 0.00 0.00 | -1.42 -1.42", "O6 | -1.99 -2.27 -0.54 | 0.22 0.15 0.14 | 0.42 0.00 | -1.10 -1.35", "O7 | 1.76 -2.88 -1.36 | 0.05 -0.03 -0.03 | 0.00 0.00 | -1.39 -1.38", "O8 | -0.36 -0.48 -2.26 | 0.01 0.01 -0.01 | 0.00 0.00 | -1.34 -1.34", "Hf2 | 0.08 1.07 2.57 | 0.00 -0.01 0.00 | 0.00 0.00 | 2.77 2.76", "O9 | 1.66 -0.02 1.67 | 0.04 0.03 0.03 | 0.00 0.00 | -1.39 -1.40", "O10 | 2.14 0.02 -1.19 | 0.07 0.04 -0.04 | 0.00 0.00 | -1.40 -1.40", "O11 | -1.57 -3.04 2.18 | -0.07 -0.05 0.03 | 0.00 0.00 | -1.38 -1.37", "O12 | -0.61 -4.74 0.58 | -0.03 0.01 -0.03 | 0.00 0.00 | -1.37 -1.38", "Hf3 | -2.44 -3.94 0.49 | -0.03 0.15 -0.15 | 0.00 0.00 | 2.75 2.75", "O13 | -3.77 -2.58 -1.48 | -0.04 -0.15 0.10 | 0.48 0.00 | -1.07 -1.39", "Hf4 | -4.60 -1.14 -0.10 | -0.01 -0.05 -0.03 | 0.00 0.00 | 2.78 2.78", "Hf5 | -4.22 -4.22 -2.75 | -0.02 0.03 0.03 | 0.01 0.00 | 2.76 2.76", "O14 | -3.53 -5.34 1.56 | 0.01 0.03 -0.03 | 0.00 0.00 | -1.41 -1.41"]}, "curves_in_HSE06": {"columns": "x | Q in u½Å | the cell's energy in eV above its own minimum, of Ba_Hf–H_i(0) | of Ba_Hf–H_i(-1). Brackets mark a point that the curve leaves out, as one charge's electrons are changing their state there or before it, and a dash one that wasn't obtained.", "points": ["-1.40 | -7.00 | 2.608 | (7.537)", "-1.05 | -5.24 | 1.413 | 5.627", "-0.70 | -3.53 | 0.615 | 3.915", "-0.36 | -1.81 | 0.155 | 2.498", "0.00 | 0.00 | 0.000 | 1.351", "0.25 | 1.25 | 0.068 | 0.763", "0.50 | 2.50 | 0.262 | 0.342", "0.75 | 3.76 | 0.559 | 0.086", "1.00 | 5.01 | 0.918 | 0.000", "1.32 | 6.61 | (1.243) | 0.146", "1.65 | 8.24 | – | 0.610", "1.97 | 9.86 | – | 1.413", "2.30 | 11.51 | – | 2.615"]}, "host_crystal": {"primitive_cell_Å": ["5.1136 0.0000 -0.0068", "0.0000 5.1816 0.0000", "-0.8647 0.0000 5.2237"], "supercell_matrix": [[-1, 2, -1], [1, 2, 1], [2, -1, -1]], "nearest_image_Å": 12.4, "means_over_directions_in_r²SCAN": {"optical_permittivity": 4.55, "static_permittivity": 17.6, "mean_longitudinal_optical_phonon_meV": 83}, "masses_of_one_band_and_valley_in_HSE06": {"electron": {"density_of_states": 1.6, "harmonic_mean": 1.3}, "hole": {"density_of_states": 3.1, "harmonic_mean": 2.7}}}, "notes_on_the_results": {"notes_with_values_in_HSE06_unless_they_name_another_method": ["Ba_Hf–H_i(0) is never the lowest charge (a negative U), by at least 0.07 eV: +1 and -1 are equal at 1.41 eV from the valence band's edge.", "This Ba_Hf–H_i(-1) lies 0.02 eV above the lowest that was found at that charge. The level between the two charges' lowest states is at 1.34 eV from the valence band's edge."]}, "run_times": ["HSE06 relaxation and search for lower electronic states in our DFT code, 2 runs (145 atoms): 33 s each on one H100.", "HSE06 relaxation and search for lower electronic states in our DFT code (145 atoms): 471 s on 32 vCPUs (AMD EPYC).", "HSE06 in our DFT code: both charges' relaxations, the points of both curves, and the searches for lower electronic states (145 atoms): 233 s on one H100.", "HSE06 relaxation of the perfect supercell, and band edges in the primitive cell, in our DFT code (144 atoms): 19 s on one H200.", "HSE06 electron–phonon couplings with the band edges in our DFT code (145 atoms): 181 s on one H100.", "DD-r²SCAN in our DFT code: both charges' relaxations, the points of both curves, and the searches for lower electronic states (145 atoms): 269 s on one H100.", "DD-r²SCAN relaxation of the perfect supercell, and band edges in the primitive cell, in our DFT code (144 atoms): 17 s on one H200.", "HISS in our DFT code: both charges' relaxations, the points of both curves, and the searches for lower electronic states (145 atoms): 284 s on one H100.", "HISS relaxation of the perfect supercell, and band edges in the primitive cell, in our DFT code (144 atoms): 49 s on one H200.", "r²SCAN in our DFT code: both charges' relaxations, the points of both curves, and the searches for lower electronic states (145 atoms): 1,283 s on 32 vCPUs (AMD EPYC 9755).", "r²SCAN relaxation of the perfect supercell, and band edges in the primitive cell, in our DFT code (144 atoms): 20 s on 32 vCPUs (AMD EPYC)."]}